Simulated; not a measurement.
{"formula": "MgIn4Sn3", "space_group": "Immm", "property": "relaxed structure and formation energy", "method": {"name": "r²SCAN", "program": "dft", "known_error": "On alloys and other crystals with few anions or none in our tests, it missed measured formation enthalpies by 0.05 eV per atom and volumes by 1.5% on average. Its competing phases and elements may have used any of our builds. Put on one zero, their energies agreed within 0.13 meV per atom in nine of ten, but about one magnetic run in fifty ended in another state."}, "notes": ["A learned potential took the relaxation's first steps, and DFT finished it. No distortion of lower symmetry was looked for, except any that an order of spins or orbitals brings, so the crystal may be unstable against one.", "The values with spin–orbit coupling rest on a further run, with no atom moved. All the others leave it out.", "The hull is built from a list of measured and predicted phases of these elements, in the same method. Most of those were relaxed by a learned potential and then loosely by DFT, which in a few left the potential's cell as it was.", "The states at the Fermi level are averaged over about 0.1 eV.", "A label such as In1 counts that element's sites, in the structure's order.", "The formation energy is relative to hcp Mg, tetragonal In and grey Sn.", "Our list of phases has no other structure of this formula, so none was compared.", "r²SCAN puts grey tin, the reference for Sn, about 0.1 eV per atom too far below white tin, the metal (against the real difference in Mehl et al., arXiv:2010.07168). So a metal's formation energy can be about 0.1 eV too high for each Sn atom, as our fit to measured intermetallics also finds, with a wide scatter. That changes its energy above the hull only where elemental Sn is a competing phase."], "values": {"formation_energy_eV_per_atom": 0.073, "energy_above_hull_meV_per_atom": 122, "cohesive_energy_eV_per_atom": 2.56, "band_gap_eV": 0.0, "states_at_fermi_level_per_eV_per_atom": 0.41, "unenhanced_sommerfeld_coefficient_mJ_per_K2_per_mol_of_atoms": 0.96, "density_g_per_cm3": 6.6, "volume_Å3_per_atom": 26.41, "magnetic_order": "none", "formation_energy_with_spin_orbit_eV_per_atom": 0.073, "band_gap_with_spin_orbit_eV": 0.0, "states_at_fermi_level_with_spin_orbit_per_eV_per_atom": 0.4, "dimensions_of_bonding": 3, "is_polar": false, "nearest_neighbours_Å": {"Mg–Sn": 3.01, "Mg–In": 3.07, "In–In": 3.14, "In–Sn": 3.17}, "neighbours": {"Mg": "4 Sn at 3.01 Å, 4 In at 3.07 Å and 2 Mg at 3.23 Å", "In1": "2 Mg at 3.07 Å, 3 In (1 at 3.14 and 2 at 3.23 Å) and 6 Sn (4 at 3.30 and 2 at 3.64 Å)", "In2": "7 In (1 at 3.14, 2 at 3.23 and 4 at 3.31 Å) and 5 Sn (1 at 3.17 and 4 at 3.50 Å) [cuboctahedron]", "Sn1": "4 Mg at 3.01 Å, 2 Sn at 3.23 Å and 4 In at 3.64 Å", "Sn2": "9 In (1 at 3.17, 4 at 3.30 and 4 at 3.50 Å) and 2 Sn at 3.23 Å"}, "lowest_mixture_of_other_formulas": [{"formula": "In", "share_of_atoms": 0.5}, {"formula": "Sn", "share_of_atoms": 0.312}, {"formula": "Mg2Sn", "space_group": "Fm-3m", "share_of_atoms": 0.188, "formation_energy_eV_per_atom": -0.26, "structure_is_from": "the Materials Project"}], "energy_above_that_mixture_meV_per_atom": 122}, "structure": {"cell": {"a": 3.234, "b": 5.075, "c": 25.752}, "sites": [["Mg", "2a", 0, 0, 0], ["In", "4j", 0.5, 0, 0.1013], ["In", "4j", 0.5, 0, 0.2233], ["Sn", "2c", 0.5, 0.5, 0], ["Sn", "4j", 0.5, 0, 0.3465]], "relaxed_in": "r²SCAN", "before_relaxation": {"source": "a calculated one from the Alexandria database", "space_group": "Immm", "cell": {"a": 3.378, "b": 4.935, "c": 25.967}, "sites": [["Mg", "2a", 0, 0, 0], ["In", "4j", 0.5, 0, 0.0989], ["In", "4j", 0.5, 0, 0.2207], ["Sn", "2c", 0.5, 0.5, 0], ["Sn", "4j", 0.5, 0, 0.3454]]}}, "notes_on_the_results": {"notes": ["No moments survive from a start with parallel spins."]}, "run_times": {"relaxation_and_ground_state": ["The learned potential PET-MAD, first guess at the structure, which DFT may not use (8 atoms): 13 s on 4 vCPUs (AMD EPYC).", "r²SCAN single point, 3 runs (8 atoms): from 9 s (192 k-points, light settings) to 16 s (192 k-points, spin-polarised, light settings) on 4 vCPUs (AMD EPYC), summing to 38 s.", "r²SCAN relaxation, 2 runs (8 atoms): 13 s (192 k-points, 7 steps) and 33 s (480 k-points, 13 steps) on 16 vCPUs (AMD EPYC).", "r²SCAN single point with band energies (8 atoms, 192 k-points, bands at 229 k-points): 11 s on 16 vCPUs (AMD EPYC).", "r²SCAN single point with density of states (8 atoms, 120 k-points, 960-point k-mesh for the density of states): 11 s on 16 vCPUs (AMD EPYC).", "r²SCAN+SOC single point with density of states (8 atoms, 120 k-points, 960-point k-mesh for the density of states): 23 s on 16 vCPUs (AMD EPYC).", "Together these used 28 vCPU-minutes."]}}